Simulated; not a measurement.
{"formula": "CsCdMnCl5", "space_group": "C2/c", "property": "relaxed structure and formation energy", "method": {"name": "r²SCAN+U+rVV10 (U = 1.7 eV on Mn)", "program": "dft", "known_error": "On oxides and halides with a U in our tests, it missed measured formation enthalpies by 0.03 eV per atom and volumes by 2% on average. Its competing phases and elements may have used any of our builds. Put on one zero, their energies agreed within 0.13 meV per atom in nine of ten, but about one magnetic run in fifty ended in another state."}, "notes": ["A learned potential took the relaxation's first steps, and DFT finished it. No distortion of lower symmetry was looked for, except any that an order of spins or orbitals brings, so the crystal may be unstable against one.", "The hull is built from a list of measured and predicted phases of these elements, in the same method. Most of those were relaxed by a learned potential and then loosely by DFT, which in a few left the potential's cell as it was.", "The energies of the metals with a U, and of O₂, F₂ and Cl₂, each have a shift that is fitted to measured formation enthalpies.", "A label such as Cl1 counts that element's sites, in the structure's order.", "The formation energy is relative to bcc Cs, hcp Cd, Mn's fitted energy and Cl₂'s fitted energy.", "Our list of phases has no other structure of this formula, so none was compared.", "Its gap is called direct or indirect in the zone of the magnetic cell, which is twice as large as the crystal's primitive cell and folds its bands.", "In our tests on five chlorides and bromides, the gap in r²SCAN with a U was up to 1.5 eV too narrow.", "r²SCAN+U+rVV10 can choose the wrong magnetic order, or give one to a crystal that really has none."], "values": {"formation_energy_eV_per_atom": -1.673, "energy_above_hull_meV_per_atom": 73, "band_gap_eV": 3.68, "gap_is_direct": true, "least_direct_gap_eV": 3.68, "density_g_per_cm3": 3.33, "volume_Å3_per_atom": 29.78, "magnetic_order": "antiferromagnetic", "kind_of_order_is_decided_in_this_method": true, "net_moment_μB_per_formula_unit": 0.0, "dimensions_of_bonding": 3, "is_polar": false, "nearest_neighbours_Å": {"Mn–Cl": 2.37, "Cd–Cl": 2.5, "Cs–Cl": 3.33}, "neighbours": {"Cs": "9 Cl at 3.33 to 3.95 Å", "Cd": "6 Cl (2 at 2.50, 2 at 2.67 and 2 at 2.78 Å) [CdCl₆ octahedron, uneven bonds, angles 84 to 96°]", "Mn": "4 Cl (2 at 2.37 and 2 at 2.39 Å) [MnCl₄ tetrahedron, angles 102 to 115°]", "Cl1": "2 Cd at 2.50 Å (139° apart) and 1 Cs at 3.39 Å", "Cl2": "1 Mn at 2.37 Å, 1 Cd at 2.67 Å (Mn–Cl–Cd 124°) and 2 Cs at 3.33 and 3.59 Å", "Cl3": "1 Mn at 2.39 Å, 1 Cd at 2.78 Å (Mn–Cl–Cd 138°) and 2 Cs at 3.45 and 3.95 Å"}, "lowest_mixture_of_other_formulas": [{"formula": "CsMnCl3", "space_group": "R-3m", "share_of_atoms": 0.625, "formation_energy_eV_per_atom": -1.982, "structure_is_from": "the Materials Project"}, {"formula": "CdCl2", "space_group": "R-3m", "share_of_atoms": 0.375, "formation_energy_eV_per_atom": -1.354, "structure_is_from": "the Materials Project"}], "energy_above_that_mixture_meV_per_atom": 73}, "structure": {"cell": {"a": 8.91, "b": 12.218, "c": 9.376, "beta": 111}, "sites": [["Cs", "4e", 0, 0.35, 0.25], ["Cd", "4a", 0, 0, 0], ["Mn", "4e", 0, 0.69, 0.25], ["Cl", "4e", 0, 0.0723, 0.25], ["Cl", "8f", 0.1067, 0.1996, 0.6016], ["Cl", "8f", 0.1924, 0.4191, 0.941]], "relaxed_in": "r²SCAN+U+rVV10 (U = 1.7 eV on Mn)", "before_relaxation": {"source": "a calculated one from the Alexandria database", "space_group": "C2/c", "cell": {"a": 9.181, "b": 12.479, "c": 9.598, "beta": 112.23}, "sites": [["Cs", "4e", 0, 0.3464, 0.25], ["Cd", "4a", 0, 0, 0], ["Mn", "4e", 0, 0.692, 0.25], ["Cl", "4e", 0, 0.0699, 0.25], ["Cl", "8f", 0.1004, 0.199, 0.6048], ["Cl", "8f", 0.1893, 0.4197, 0.9269]]}}, "notes_on_the_results": {"notes": ["The lowest orders that were compared lie within 1 meV per magnetic atom of each other, so in this method the crystal would order only below about 10 K, if at all, unless other pairs of spins couple more strongly.", "Through its 6 Cl, Cd shares corners with 2 Cd (Cd–Cl–Cd 139°) and 4 Mn. Through its 4 Cl, Mn shares corners with 4 Cd. That count leaves out Cs.", "Occupations of the d shells' natural orbitals, out of 1 for each spin, with U = 1.7 eV on Mn: Mn, majority 1.00 × 3, 0.99 × 2 and minority 0.08, 0.07, 0.06, 0.04, 0.03."]}, "run_times": {"relaxation_and_ground_state": ["The learned potential PET-OMat, first guess at the structure, which DFT may not use (16 atoms): 10 s on 4 vCPUs (AMD EPYC).", "r²SCAN+U+rVV10 single point, 12 runs (spin-polarised): from 8 s (32 atoms, 8 k-points, light settings) to 43 s (16 atoms, 84 k-points) on 16 vCPUs, summing to 3.8 min.", "r²SCAN+U+rVV10 single point, 4 runs (16 atoms, spin-polarised, light settings): from 20 s (18 k-points) to 28 s (16 k-points) on 4 vCPUs (Intel Xeon), summing to 91 s.", "r²SCAN+U+rVV10 relaxation (16 atoms, 3×3×3 k-mesh, spin-polarised, 6 steps): 18 s on 16 vCPUs (Intel Xeon).", "r²SCAN+U+rVV10 single point with band energies, 2 runs (32 atoms, 48 k-points, spin-polarised): 59 s (bands at 5 k-points) and 2.5 min (bands at 55 k-points) on 16 vCPUs (Intel Xeon).", "Together these used 2.1 vCPU-hours."]}}